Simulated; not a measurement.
{"formula": "SrMg4Ag2", "space_group": "P4_2/mnm", "property": "surface energy and work function", "of": {"face": "(2 1 1)", "termination": "Mg, with MgAg at 0.18 Å beneath it as cut"}, "method": {"name": "r²SCAN on a slab", "program": "dft", "known_error": "In our r²SCAN tests, work functions were 0.2 eV too low on average and up to 0.7 (37 faces of 16 crystals), and five elements' mean surface energies within 21% of measurement; compounds' are untested."}, "notes": ["The surface stress is rough: in our test on one face of a metal, it went from 0.8 to 1.9 N/m with the mesh and the thickness.", "The cut breaks 12.3 Sr–Mg (3.74 to 3.79 Å), 10.6 Mg–Mg (3.05 to 3.17 Å), 8.8 Mg–Ag (2.85 Å) and 5.3 Sr–Ag (3.36 to 3.52 Å) bonds per nm², for the two new faces together.", "The slab is bare and stoichiometric. A learned potential (PET-OMat) chose its cut and starting positions, from which r²SCAN relaxed it. A reconstruction may have been missed, and no other thickness was tried."], "values": {"surface_energy_J_per_m2": 0.77, "work_function_eV": 3.52, "tensile_surface_stress_averaged_over_directions_N_per_m": 0.4, "outer_atoms_move_out_from_slab_middle_A": {"Mg": -0.05}}, "structure": {"cell": {"a": 8.518, "c": 4.593}, "sites": [["Sr", "2a", 0, 0, 0], ["Mg", "8i", 0.1571, 0.5901, 0], ["Ag", "4f", 0.2786, 0.2786, 0]], "relaxed_in": "r²SCAN", "starting_structure": "a calculated one from the Alexandria database", "slab": {"atoms": 56, "thickness_A": 11.7, "surface_cell": {"a": 9.68, "b": 12.53, "gamma": 110.4}}}, "ground_state": {"method": "r²SCAN", "program": "dft", "energy_above_hull_meV_per_atom": 0, "magnetic_order": "none"}, "run_times": {"this_property": ["The learned potential PET-OMat, first guess at the structure, which DFT may not use (14 atoms): 8 s on 4 vCPUs (Intel Xeon).", "The learned potential PET-OMat, screening and relaxations of candidate slabs, 4 runs: from 54 s (at most 112 atoms, 1 face) to 5.3 min (at most 112 atoms, 11 faces) on 16 vCPUs (AMD EPYC), summing to 9.2 min.", "r²SCAN relaxation in a fixed cell, 6 runs (cell with vacuum, 4 steps): from 21 s (28 atoms, 24 k-points) to 1.9 min (56 atoms, 16 k-points) on 16 vCPUs, summing to 6.7 min.", "r²SCAN single point, 11 runs: from 20 s (14 atoms, 672 k-points) to 90 s (56 atoms, 36 k-points, cell with vacuum) on 16 vCPUs, summing to 9.5 min.", "Together these used 6.8 vCPU-hours.", "These runs were for 6 cuts of its faces together."]}}